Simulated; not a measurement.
{"subject": "A step of wet etching: the Si–O bond of Si(OH)₃–OSiH₃, attacked in water by HF, with 1 further water molecule", "context": "The cluster is a free molecule that stands for one site of SiO₂, with no lattice to hold it. The etchant is met in dilute HF. Clusters and etchants are crossed systematically, so this needn't be a workable etch, and one step's rate isn't a film's etch rate.", "cluster_smiles": "O[Si:1](O)(O)[O:2][SiH3]", "etchant_smiles": "[FH:3]", "numbered_atoms": "1 is the centre, 2 leaves it, and 3 or an atom like it attacks. Protons on N, O, S and halogens are free to move, so the names are of the starting forms.", "total_charge": 0, "method": {"search": "A learned potential (OrbMol-v2), with a correction for the solvent that we fitted to DFT, searched at random for the complexes, intermediates and saddles, with protons passing directly or by way of the other molecules. It kept only paths on which the named etchant breaks the named bond, though a water may bind the centre too, and which leave the cluster's other bonds whole. So an attack by another of the molecules, on another bond or on a capping group may be faster. Most of that search ran on a quicker network that we taught to copy the potential, which then refined the lowest. All structures are closed shells, so no path by way of radicals, or of the solid's own electrons and holes, was searched.", "structures_and_vibrations": "B3LYP-D4 in PySCF, in a C-PCM continuum of water with SMD's radii (but at least 2 Å for metals), then converged the lowest candidates, followed each saddle downhill to both its ends by relaxations in short steps, and gave the vibrations, by differences of its forces. Its basis is def2-SVP on H to F, and def2-TZVP on heavier atoms without the main groups' f functions, with diffuse functions on N, chalcogens and halogens. Every structure, vibration and energy here is from DFT or beyond. ", "energies": "Final energies are single points by PySCF, in the def2-TZVPD basis with density fitting, in SMD's continuum of water at 25 °C, with SMD18's radii for Br and I and at least 2 Å for each metal. Elements past Kr have def2's scalar-relativistic core potentials, and there is no other relativity, no spin–orbit coupling and no counterpoise correction. The second continuum is C-PCM, with 1.2 times the van der Waals radii (1.32 Å for H, and at least 2.4 Å for metals) and no surface tensions. The values in a vacuum are on the same structures. There most ions with two or more negative charges don't bind their last electrons, which only the basis holds in. CCSD(T) is a composite estimate of its basis limit in a vacuum, with ωB97M-V's solvation energy added: Hartree–Fock in quadruple zeta, MP2's correlation extrapolated from triple and quadruple zeta (both by PySCF), and Psi4's DLPNO-CCSD(T) less its local MP2 in triple zeta, with its normal cut-offs, but for a tight one on pairs and looser ones on triples. The bases are jun-cc-pV(n+d)Z for H, B to F and Al to Cl, cc-pwCVnZ for the d block, and aug-cc-pwCVnZ less its highest diffuse shell for the heavier p block, with core potentials from Cu on. The d block's outer cores and the heavier p block's d shells are correlated, and other cores are frozen. On 14 small reactions of ours, the local approximation was 0.014 eV (0.6% of their mean size) from canonical CCSD(T) on average, and at most 0.04 eV (3%), and bound every complex a little too weakly.", "charges_and_bond_orders": "Charges, Wiberg's bond orders (both in intrinsic atomic orbitals) and frontier levels are ωB97M-V's in SMD. Atoms are numbered by their lines in that point's own structure, and angles are in degrees.", "free_energies": "A free energy adds to each method's energy the zero-point and thermal terms of a rigid rotor and harmonic oscillator, with Grimme's free-rotor entropy for soft modes, at 1 mol/L. Each state is the lowest arrangement that was found for it, with no symmetry number or entropy of conformers, so values are for one bond. Changes of conformer and of hydrogen bonds, the moves of protons away from an intermediate's centre or within the reactants' and products' complexes, and a metal's uptake of water are all taken to be fast.", "barriers_and_rates": "The barrier is the largest rise in free energy along the path, from the separate reactants, their complex, or any intermediate that is reached before that rise's top. B3LYP-D4, with estimated thermal terms, judges which minima off the path are so reached. But where such a minimum seemed deep enough to raise the barrier, and its way in lay within about 30 kJ/mol of that top, ωB97M-V at 25 °C settles it for all methods. Every method's barrier is along the path that is lowest by ωB97M-V, which needn't be its own lowest. Rates are Eyring's, with no tunnelling or recrossing. The continuum is that of pure water at 25 °C at every temperature, which is a rough stand-in for a hot or concentrated bath, and its own entropy is counted in the energy. Bringing molecules together costs a gas's entropy here, so a barrier from the separate reactants probably grows too fast with temperature, by roughly 15 kJ/mol in 100 K, and these rates give no reliable activation energy."}, "known_errors": "These calculations missed their check against measurements, in every method. On 31 measured rates of molecules in water, ωB97M-V's barriers are 13 kJ/mol (17%) off on average, which is over a hundredfold in rate. It orders 49 of 53 clearly different pairs of molecules' rates rightly, but its differences are about as far off as the measured ones are large. Against 19 etch rates of Si, Ge and their compounds, each taken as one site's barrier, it's 27 kJ/mol (30%) off, and orders only 16 of 21 clear pairs rightly, so it doesn't predict selectivities. Its 22 activation energies are 30 kJ/mol (51%) too low on average. No molecule tested an oxidation, fluoride's attack on Si, or any bond of Si or Ge but Si–O, and nothing tested HfO₂, ZrO₂, a low-k film or any III–V compound but AlN. For Si–O bonds, ωB97M-V's barriers are 13 kJ/mol (19%) too high on average for four methylsiloxanes with H₃O⁺ and OH⁻, but 30 (30%) too low against six etch rates of silica. In our own tests, three new searches in place of the one, with an earlier and less thorough way of following them up, moved 102 barriers by 4 kJ/mol (6%) on average, 13 of them by over 10, and by at most 26. Converging and vibrating the structures again in a triple-zeta basis on every atom moved 21 smaller cases' barriers by 1.2 kJ/mol (1.4%) on average, and by at most 4. The forces leave out the grid's response. Adding it, on a finer grid, moved 34 structures' free energies by 0.3 kJ/mol on average (0.4% of a typical barrier), and by at most 3.", "separate_reactants": {"about": "The zero of every level is the cluster alone at 1 mol/L, and the etchant together with its waters at 1 mol/L, each in the continuum.", "cluster": {"centre": "Si2", "centre's_charge": 1.97, "centre's_neighbours": [{"atoms": "Si2–O5", "group": "O(Si), which leaves", "length_ang": 1.618, "bond_order": 0.72, "charge": -1.03, "hydrogen_bonds_accepted": 0}, {"atoms": "Si2–O1", "group": "OH", "length_ang": 1.633, "bond_order": 0.75, "charge": -0.91, "hydrogen_bonds_accepted": 0, "angle_from_the_leaving_atom": 112}, {"atoms": "Si2–O3", "group": "OH", "length_ang": 1.638, "bond_order": 0.75, "charge": -0.92, "hydrogen_bonds_accepted": 0, "angle_from_the_leaving_atom": 105}, {"atoms": "Si2–O4", "group": "OH", "length_ang": 1.633, "bond_order": 0.75, "charge": -0.91, "hydrogen_bonds_accepted": 0, "angle_from_the_leaving_atom": 112}], "highest_filled_eV": -11.136, "lowest_empty_eV": 0.59}, "etchant_with_its_waters": {"molecules": "HF + H₂O", "highest_filled_eV": -12.33}}, "mechanism": "associative: the centre takes a new group, and the bond breaks afterwards", "lowest_path_found": [{"point": "the reactants' complex", "molecules": "Si₂H₆O₄ + HF + H₂O", "free_energy_at_25_C_kJ_per_mol": {"ωB97M-V": 20.1, "PBE0-D3(BJ)": 15.7, "r²SCAN-D4": 13.5, "LC-ωPBE-D3(BJ)": 21.2, "CCSD(T)": 22.9, "ωB97M-V in C-PCM": 20.4}, "energy_without_thermal_terms_by_ωB97M-V_kJ_per_mol": -25.7, "centre": "Si2", "centre's_charge": 1.96, "centre's_neighbours": [{"atoms": "Si2–O5", "group": "O(Si), which leaves", "length_ang": 1.618, "bond_order": 0.73, "charge": -1.02, "hydrogen_bonds_accepted": 0}, {"atoms": "Si2–O1", "group": "OH", "length_ang": 1.651, "bond_order": 0.7, "charge": -0.89, "hydrogen_bonds_accepted": 1, "angle_from_the_leaving_atom": 110}, {"atoms": "Si2–O3", "group": "OH", "length_ang": 1.63, "bond_order": 0.76, "charge": -0.91, "hydrogen_bonds_accepted": 0, "angle_from_the_leaving_atom": 105}, {"atoms": "Si2–O4", "group": "OH", "length_ang": 1.624, "bond_order": 0.77, "charge": -0.93, "hydrogen_bonds_accepted": 0, "angle_from_the_leaving_atom": 114}], "imaginary_modes_counted_as_real_per_cm": ["2i"]}, {"point": "saddle 1", "what": "Between the two ends of its descents, Si2–F7 forms, H15 moves from F7 to O8 and H16 moves from O8 to O4.", "unstable_mode_per_cm": "187i", "that_mode_mostly_changes": ["F7–H15", "Si2–F7"], "free_energy_at_25_C_kJ_per_mol": {"ωB97M-V": 73.0, "PBE0-D3(BJ)": 76.4, "r²SCAN-D4": 65.0, "LC-ωPBE-D3(BJ)": 78.0, "CCSD(T)": 82.2, "ωB97M-V in C-PCM": 80.8}, "energy_without_thermal_terms_by_ωB97M-V_kJ_per_mol": 16.4, "centre": "Si2", "centre's_charge": 1.91, "centre's_neighbours": [{"atoms": "Si2–O5", "group": "O(Si), which leaves", "length_ang": 1.681, "bond_order": 0.62, "charge": -1.04, "hydrogen_bonds_accepted": 0}, {"atoms": "Si2–O1", "group": "OH", "length_ang": 1.656, "bond_order": 0.73, "charge": -0.92, "hydrogen_bonds_accepted": 0, "angle_from_the_leaving_atom": 96}, {"atoms": "Si2–O3", "group": "OH", "length_ang": 1.658, "bond_order": 0.72, "charge": -0.91, "hydrogen_bonds_accepted": 0, "angle_from_the_leaving_atom": 97}, {"atoms": "Si2–O4", "group": "OH", "length_ang": 1.684, "bond_order": 0.66, "charge": -0.87, "hydrogen_bonds_accepted": 1, "angle_from_the_leaving_atom": 97}, {"atoms": "Si2–F7", "group": "F", "length_ang": 2.031, "bond_order": 0.29, "charge": -0.62, "hydrogen_bonds_accepted": 1, "angle_from_the_leaving_atom": 179}], "other_changing_bonds": [{"atoms": "F7–H15", "length_ang": 1.359, "bond_order": 0.24}, {"atoms": "O8–H15", "length_ang": 1.065, "bond_order": 0.58}], "other_imaginary_modes_counted_as_real_per_cm": ["10i"]}, {"point": "intermediate 1", "what": "an adduct", "molecules": "Si₂H₇O₄F + H₂O", "free_energy_at_25_C_kJ_per_mol": {"ωB97M-V": 21.5, "PBE0-D3(BJ)": 27.6, "r²SCAN-D4": 19.5, "LC-ωPBE-D3(BJ)": 26.7, "CCSD(T)": 25.4, "ωB97M-V in C-PCM": 25.3}, "energy_without_thermal_terms_by_ωB97M-V_kJ_per_mol": -36.2, "centre": "Si2", "centre's_charge": 1.93, "centre's_neighbours": [{"atoms": "Si2–O5", "group": "O(Si), which leaves", "length_ang": 1.653, "bond_order": 0.68, "charge": -1.03, "hydrogen_bonds_accepted": 0}, {"atoms": "Si2–O1", "group": "OH₂", "length_ang": 1.93, "bond_order": 0.36, "charge": -0.7, "hydrogen_bonds_accepted": 0, "angle_from_the_leaving_atom": 89}, {"atoms": "Si2–O3", "group": "OH", "length_ang": 1.659, "bond_order": 0.72, "charge": -0.92, "hydrogen_bonds_accepted": 0, "angle_from_the_leaving_atom": 118}, {"atoms": "Si2–O4", "group": "OH", "length_ang": 1.659, "bond_order": 0.72, "charge": -0.92, "hydrogen_bonds_accepted": 0, "angle_from_the_leaving_atom": 118}, {"atoms": "Si2–F7", "group": "F", "length_ang": 1.7, "bond_order": 0.52, "charge": -0.63, "hydrogen_bonds_accepted": 0, "angle_from_the_leaving_atom": 95}]}, {"point": "saddle 2", "what": "Between the two ends of its descents, H15 moves from O8 to O5 and H17 moves from O1 to O8.", "unstable_mode_per_cm": "190i", "that_mode_mostly_changes": ["O1–H17", "O5–H15", "O8–H17"], "free_energy_at_25_C_kJ_per_mol": {"ωB97M-V": 65.5, "PBE0-D3(BJ)": 67.0, "r²SCAN-D4": 55.7, "LC-ωPBE-D3(BJ)": 68.3, "CCSD(T)": 73.2, "ωB97M-V in C-PCM": 73.0}, "energy_without_thermal_terms_by_ωB97M-V_kJ_per_mol": 4.2, "centre": "Si2", "centre's_charge": 1.92, "centre's_neighbours": [{"atoms": "Si2–O5", "group": "O(Si), which leaves", "length_ang": 1.759, "bond_order": 0.52, "charge": -1.02, "hydrogen_bonds_accepted": 1}, {"atoms": "Si2–O1", "group": "OH", "length_ang": 1.721, "bond_order": 0.59, "charge": -0.81, "hydrogen_bonds_accepted": 1, "angle_from_the_leaving_atom": 88}, {"atoms": "Si2–O3", "group": "OH", "length_ang": 1.672, "bond_order": 0.71, "charge": -0.92, "hydrogen_bonds_accepted": 0, "angle_from_the_leaving_atom": 91}, {"atoms": "Si2–O4", "group": "OH", "length_ang": 1.672, "bond_order": 0.7, "charge": -0.91, "hydrogen_bonds_accepted": 0, "angle_from_the_leaving_atom": 91}, {"atoms": "Si2–F7", "group": "F", "length_ang": 1.735, "bond_order": 0.49, "charge": -0.66, "hydrogen_bonds_accepted": 0, "angle_from_the_leaving_atom": 176}], "other_changing_bonds": [{"atoms": "O1–H17", "length_ang": 1.35, "bond_order": 0.29}, {"atoms": "O5–H15", "length_ang": 1.679, "bond_order": 0.12}, {"atoms": "O8–H17", "length_ang": 1.102, "bond_order": 0.53}]}, {"point": "intermediate 2", "what": "an adduct", "molecules": "Si₂H₇O₄F + H₂O", "free_energy_at_25_C_kJ_per_mol": {"ωB97M-V": 37.4, "PBE0-D3(BJ)": 43.6, "r²SCAN-D4": 36.4, "LC-ωPBE-D3(BJ)": 41.9, "CCSD(T)": 42.5, "ωB97M-V in C-PCM": 40.7}, "energy_without_thermal_terms_by_ωB97M-V_kJ_per_mol": -20.6, "centre": "Si2", "centre's_charge": 1.93, "centre's_neighbours": [{"atoms": "Si2–O5", "group": "OH(Si), which leaves", "length_ang": 1.908, "bond_order": 0.36, "charge": -0.84, "hydrogen_bonds_accepted": 0}, {"atoms": "Si2–O1", "group": "OH", "length_ang": 1.663, "bond_order": 0.71, "charge": -0.92, "hydrogen_bonds_accepted": 0, "angle_from_the_leaving_atom": 86}, {"atoms": "Si2–O3", "group": "OH", "length_ang": 1.663, "bond_order": 0.71, "charge": -0.92, "hydrogen_bonds_accepted": 0, "angle_from_the_leaving_atom": 86}, {"atoms": "Si2–O4", "group": "OH", "length_ang": 1.662, "bond_order": 0.7, "charge": -0.9, "hydrogen_bonds_accepted": 0, "angle_from_the_leaving_atom": 84}, {"atoms": "Si2–F7", "group": "F", "length_ang": 1.699, "bond_order": 0.52, "charge": -0.64, "hydrogen_bonds_accepted": 0, "angle_from_the_leaving_atom": 178}], "imaginary_modes_counted_as_real_per_cm": ["75i"]}, {"point": "saddle 3", "what": "Between the two ends of its descents, Si2–O5 breaks.", "unstable_mode_per_cm": "69i", "that_mode_mostly_changes": ["Si2–O5"], "free_energy_at_25_C_kJ_per_mol": {"ωB97M-V": 32.9, "PBE0-D3(BJ)": 38.8, "r²SCAN-D4": 32.1, "LC-ωPBE-D3(BJ)": 38.7, "CCSD(T)": 37.2, "ωB97M-V in C-PCM": 36.6}, "energy_without_thermal_terms_by_ωB97M-V_kJ_per_mol": -19.8, "note": "By ωB97M-V, with the thermal terms, it lies under a neighbouring minimum, and so is no barrier from that side.", "centre": "Si2", "centre's_charge": 1.95, "centre's_neighbours": [{"atoms": "Si2–O5", "group": "OH(Si), which leaves", "length_ang": 2.156, "bond_order": 0.25, "charge": -0.86, "hydrogen_bonds_accepted": 0}, {"atoms": "Si2–O1", "group": "OH", "length_ang": 1.651, "bond_order": 0.71, "charge": -0.9, "hydrogen_bonds_accepted": 0, "angle_from_the_leaving_atom": 80}, {"atoms": "Si2–O3", "group": "OH", "length_ang": 1.647, "bond_order": 0.74, "charge": -0.91, "hydrogen_bonds_accepted": 0, "angle_from_the_leaving_atom": 86}, {"atoms": "Si2–O4", "group": "OH", "length_ang": 1.647, "bond_order": 0.74, "charge": -0.91, "hydrogen_bonds_accepted": 0, "angle_from_the_leaving_atom": 85}, {"atoms": "Si2–F7", "group": "F", "length_ang": 1.652, "bond_order": 0.55, "charge": -0.63, "hydrogen_bonds_accepted": 0, "angle_from_the_leaving_atom": 179}]}, {"point": "the products' complex", "molecules": "SiH₃O₃F + SiH₄O + H₂O", "free_energy_at_25_C_kJ_per_mol": {"ωB97M-V": 8.5, "PBE0-D3(BJ)": 6.7, "r²SCAN-D4": 3.3, "LC-ωPBE-D3(BJ)": 14.1, "CCSD(T)": 7.9, "ωB97M-V in C-PCM": 11.2}, "energy_without_thermal_terms_by_ωB97M-V_kJ_per_mol": -40.8, "centre": "Si2", "centre's_charge": 2.01, "centre's_neighbours": [{"atoms": "Si2–O5", "group": "OH(Si), which leaves", "length_ang": 3.658, "bond_order": 0, "charge": -0.89, "hydrogen_bonds_accepted": 1}, {"atoms": "Si2–O1", "group": "OH", "length_ang": 1.619, "bond_order": 0.79, "charge": -0.94, "hydrogen_bonds_accepted": 0}, {"atoms": "Si2–O3", "group": "OH", "length_ang": 1.618, "bond_order": 0.79, "charge": -0.94, "hydrogen_bonds_accepted": 0}, {"atoms": "Si2–O4", "group": "OH", "length_ang": 1.626, "bond_order": 0.76, "charge": -0.92, "hydrogen_bonds_accepted": 0}, {"atoms": "Si2–F7", "group": "F", "length_ang": 1.614, "bond_order": 0.61, "charge": -0.6, "hydrogen_bonds_accepted": 0}]}], "barrier": {"at_25_C_kJ_per_mol": {"ωB97M-V": 73.0, "PBE0-D3(BJ)": 76.4, "r²SCAN-D4": 65.0, "LC-ωPBE-D3(BJ)": 78.0, "CCSD(T)": 82.2, "ωB97M-V in C-PCM": 80.8}, "range_over_the_methods_kJ_per_mol": 17.2, "that_range_as_percent_of_ωB97M-V's_barrier": 24, "by_ωB97M-V_it_runs": "from the separate reactants to saddle 1", "its_parts_by_ωB97M-V_kJ_per_mol": {"energy_in_a_vacuum": 16.3, "the_continuum": 0.1, "zero_point_energy": 10.1, "thermal_enthalpy": -3.6, "minus_T_times_entropy": 50.1}, "the_same_rise_by_the_structures'_B3LYP-D4_kJ_per_mol": 84.9}, "rates": [{"celsius": 25, "barrier_by_ωB97M-V_kJ_per_mol": 73.0, "log10_of_the_rate_per_second_with_1_mol_per_L_of_etchant": {"ωB97M-V": 0.0, "PBE0-D3(BJ)": -0.6, "r²SCAN-D4": 1.4, "LC-ωPBE-D3(BJ)": -0.9, "CCSD(T)": -1.6, "ωB97M-V in C-PCM": -1.4}, "log10_of_the_dilute_rate_constant_from_the_separate_reactants_by_ωB97M-V_L_per_mol_s": 0.0}, {"celsius": 80, "barrier_by_ωB97M-V_kJ_per_mol": 82.3, "log10_of_the_rate_per_second_with_1_mol_per_L_of_etchant": {"ωB97M-V": 0.7, "PBE0-D3(BJ)": 0.2, "r²SCAN-D4": 1.9, "LC-ωPBE-D3(BJ)": 0.0, "CCSD(T)": -0.7, "ωB97M-V in C-PCM": -0.5}}], "net_reaction": {"about": "That bond's reaction with the neutral reagent, between separate molecules in the continuum with no explicit water, each at 1 mol/L but for water, which is pure. Against eight measured equilibria, ωB97M-V's net reactions are 28 kJ/mol (109%) too favourable for the four in which HF replaces a borate's OH, and 6 (47%) off on average for the rest. Against the NBS tables (Wagman et al., J. Phys. Chem. Ref. Data 11, Suppl. 2, 1982), ωB97M-V in SMD hydrates a lone HF 14 kJ/mol (43%) too weakly, and a water 4 kJ/mol (16%) too strongly, which by itself makes the side with HF too high.", "smiles": "F + O[Si](O)(O)O[SiH3] >> O[SiH3] + O[Si](O)(O)F", "free_energy_at_25_C_kJ_per_mol": {"ωB97M-V": -29.5, "PBE0-D3(BJ)": -27.8, "r²SCAN-D4": -32.4, "LC-ωPBE-D3(BJ)": -26.5, "CCSD(T)": -28.0, "ωB97M-V in C-PCM": -26.4}, "energy_without_thermal_terms_by_ωB97M-V_kJ_per_mol": -22.8}, "other_saddles_or_held_points": {"about": "These are the structures' own B3LYP-D4 energies, with no thermal terms, above the reactants' complex. None is on the paths above.", "list": [{"between": ["the reactants' complex", "intermediate 2"], "is_a_saddle": true, "energy_kJ_per_mol": 70.4, "changing_bonds_ang": ["Si–F 1.92", "O–H 1.98", "F–H 1.32", "O–H 1.08"]}]}, "starts_in_the_search": 11555, "series": ["Si–OSiH₃, with OH or F on the centre, in which what changes is the number of F groups on the centre", "Si–OSiH₃, with OH or OSiH₃ on the centre, in which what changes is the number of OSiH₃ groups on the centre", "Si(OH)₂–OSiH₃, with OH or O⁻ on the centre, in which what changes is the number of O⁻ groups on the centre", "Si(OH)₃ bound to another Si through O, in which what changes is the group that leaves", "Si–OSiH₃, with OH or CH₃ on the centre, in which what changes is the number of CH₃ groups on the centre", "Si–OSiH₃, with OH or H on the centre, in which what changes is the number of H groups on the centre", "Si–OSiH₃, with OH or NH₂ on the centre, in which what changes is the number of NH₂ groups on the centre", "Si(OH)₃ bound to SiH₃ through a bridge, in which what changes is the bridge", "Si(OH)₃–OSiH₃ with each etchant"], "structures_ang": {"the separate cluster": ["O -1.291 1.929 0.038", "Si -0.788 0.436 0.470", "O 0.247 0.451 1.739", "O -2.203 -0.311 0.795", "O 0.019 -0.307 -0.720", "Si 1.414 -0.958 -1.309", "H -0.630 2.605 -0.171", "H -0.037 0.858 2.571", "H -2.192 -1.245 1.052", "H 2.207 0.100 -1.977", "H 2.203 -1.549 -0.201", "H 1.050 -2.008 -2.287"], "the reactants' complex": ["O 0.703 1.218 -0.709", "Si -0.289 0.053 -1.331", "O -0.344 0.074 -2.960", "O -1.772 0.352 -0.742", "O 0.272 -1.417 -0.955", "Si 0.836 -2.478 0.174", "F -1.986 1.046 1.904", "O 0.219 2.035 1.868", "H 1.643 1.212 -0.948", "H -0.687 0.863 -3.406", "H -1.906 0.561 0.208", "H -0.259 -2.844 1.103", "H 1.945 -1.854 0.933", "H 1.320 -3.681 -0.538", "H -1.056 1.467 1.955", "H 0.527 1.789 0.961", "H 0.834 1.603 2.483"], "saddle 1": ["O 1.285 1.485 -0.257", "Si 0.128 0.346 0.071", "O -1.256 0.758 0.884", "O 0.104 -1.030 -0.899", "O 0.918 -0.353 1.380", "Si 0.730 -0.469 3.000", "F -0.827 1.172 -1.520", "O -0.966 -0.570 -3.133", "H 1.080 2.043 -1.020", "H -1.927 1.197 0.341", "H 0.497 -1.812 -0.482", "H 1.925 -1.156 3.552", "H 0.615 0.871 3.633", "H -0.476 -1.262 3.354", "H -0.987 0.342 -2.585", "H -0.468 -1.089 -2.416", "H -0.375 -0.471 -3.903"], "intermediate 1": ["O -1.314 1.143 0.372", "Si -0.197 0.447 -1.038", "O -1.596 0.466 -1.929", "O 0.706 1.811 -0.765", "O 0.104 -0.873 -0.090", "Si 1.027 -2.233 -0.199", "F 0.769 -0.089 -2.331", "O -0.064 1.330 2.659", "H -2.142 0.653 0.505", "H -1.491 0.136 -2.834", "H 1.499 1.874 -1.318", "H 2.461 -1.890 -0.369", "H 0.591 -3.083 -1.334", "H 0.852 -2.982 1.067", "H -0.865 1.211 1.276", "H -0.625 1.613 3.399", "H 0.286 0.465 2.928"], "saddle 2": ["O -0.257 -0.893 1.553", "Si 0.285 -1.037 -0.074", "O -0.843 -1.407 -1.252", "O 1.897 -0.808 -0.457", "O -0.024 0.684 -0.269", "Si 0.656 1.758 -1.313", "F 0.568 -2.719 0.241", "O -1.451 1.180 1.799", "H -0.341 -1.717 2.056", "H -0.946 -2.359 -1.399", "H 2.419 -1.623 -0.465", "H 1.977 2.237 -0.836", "H -0.259 2.925 -1.398", "H 0.818 1.175 -2.668", "H -1.072 1.328 0.875", "H -2.419 1.101 1.715", "H -1.008 0.175 1.893"], "intermediate 2": ["O 0.477 -0.991 1.657", "Si 0.407 -1.235 0.014", "O -1.080 -1.508 -0.678", "O 1.705 -0.831 -0.943", "O -0.002 0.624 -0.123", "Si 0.800 1.802 -1.038", "F 0.819 -2.880 0.103", "O -2.073 1.379 1.179", "H 0.654 -1.797 2.164", "H -1.298 -2.447 -0.776", "H 2.286 -1.562 -1.198", "H 2.177 1.984 -0.543", "H 0.009 3.032 -0.807", "H 0.772 1.441 -2.468", "H -0.832 0.916 0.404", "H -2.853 0.858 0.923", "H -1.966 1.215 2.131"], "saddle 3": ["O -2.128 0.437 0.462", "Si -0.876 1.410 0.004", "O -0.428 1.430 -1.581", "O 0.211 1.890 1.144", "O 0.135 -0.492 0.091", "Si -0.555 -1.967 0.496", "F -1.685 2.849 -0.049", "O 2.675 -0.389 -0.489", "H -2.983 0.875 0.586", "H 1.119 -0.473 -0.142", "H 0.815 1.214 1.480", "H 0.540 -2.963 0.412", "H -1.083 -1.925 1.875", "H -1.620 -2.317 -0.466", "H 0.037 0.648 -1.911", "H 2.956 0.538 -0.549", "H 2.870 -0.765 -1.363"], "the products' complex": ["O 1.801 -0.316 -0.374", "Si 1.740 -0.787 1.173", "O 0.379 -1.566 1.575", "O 3.053 -1.659 1.571", "O -0.524 0.626 -1.329", "Si -0.908 2.228 -1.548", "F 1.887 0.511 2.120", "O -1.949 -1.005 0.283", "H 0.981 0.060 -0.790", "H -0.480 -1.372 1.122", "H 3.193 -2.525 1.160", "H -2.162 2.363 -2.330", "H -1.075 2.916 -0.244", "H 0.225 2.818 -2.294", "H -2.626 -0.579 0.834", "H -2.392 -1.766 -0.127", "H -1.141 0.053 -0.803"]}, "run_times": ["search by a learned potential (OrbMol-v2) plus a model of solvation, 2 runs (12 to 17 atoms): 74 to 1,413 s each on 16 vCPUs (AMD EPYC, Intel Xeon).", "convergence of saddles, with the descents to their ends, by B3LYP-D4 in C-PCM water, in PySCF, 6 runs (17 atoms): 270 to 468 s each on 8 vCPUs (AMD EPYC, Intel Xeon).", "relaxation of the lowest candidates by B3LYP-D4 in C-PCM water, in PySCF, 5 runs (17 atoms): 98 to 262 s each on 8 vCPUs (AMD EPYC, Intel Xeon).", "vibrations by B3LYP-D4 in C-PCM water, in PySCF, 7 runs (17 atoms): 144 to 269 s each on 16 vCPUs (AMD EPYC, Intel Xeon).", "def2-TZVPD single points in PySCF, in four functionals in SMD water, and in ωB97M-V also in C-PCM and a vacuum, 15 runs (2 to 17 atoms): 11 to 388 s each on 4 vCPUs (AMD EPYC, Intel Xeon).", "relaxation of the lowest candidates by B3LYP-D4 in C-PCM water, in PySCF, 5 runs (2 to 12 atoms): 12 to 195 s each on 4 vCPUs (AMD EPYC).", "vibrations by B3LYP-D4 in C-PCM water, in PySCF, 5 runs (2 to 12 atoms): 7 to 177 s each on 4 vCPUs (AMD EPYC).", "search by a learned potential (OrbMol-v2) plus a model of solvation, 4 runs (2 to 8 atoms): 11 to 243 s each on 4 vCPUs (AMD EPYC)."]}